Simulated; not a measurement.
{"formula": "Ag2BiAlS4", "space_group": "Pmn2_1", "property": "Raman spectrum", "method": {"name": "harmonic modes at Γ, from force constants, Born charges and Raman tensors by perturbation theory in r²SCAN, with Placzek's formula for a powder's areas at 532 nm and 300 K, off resonance", "program": "The DFT code, with our own scripts for the modes, their symmetries and their areas", "known_error": "In our tests on 40 insulators, half of 110 measured Raman lines were met within 1.4%, and nine in ten within 7%; the line of largest area was the one that is measured strongest in 8 of 10 crystals (whose spectra we took from memory), and no efficiency was set against a measured one."}, "notes": ["Strongest means of largest area. Widths aren't calculated, and a narrow line may stand taller.", "Only a few kinds of bond are examined in naming a mode's motion, so it may also stretch others.", "The vibrations are calculated without spin–orbit coupling, which can shift them with such heavy atoms.", "Stability away from Γ wasn't calculated.", "The remaining notes are on the crystal's structure and ground state.", "r²SCAN puts Cu's and Ag's filled d levels too high, so such a compound's gap is typically 0.6 to 1.1 eV too narrow, and can close.", "With spin–orbit coupling a gap in r²SCAN is usually too narrow, so it needn't be nearer the real one than the gap without."], "caution": "Some of these results are doubtful; see the notes after them.", "values": {"lines_allowed_by_symmetry": 45, "strongest_line_cm-1": 226, "strongest_line_percent_of_area": 23, "strongest_line_efficiency_1e-9_per_cm_per_sr": 2000, "total_efficiency_1e-9_per_cm_per_sr": 8800, "lines": [{"frequency_cm-1": 32, "symmetry": "A2", "area_percent_of_strongest": null, "kinetic_energy_and_motion": "Ag 85%"}, {"frequency_cm-1": 38, "symmetry": "A1", "area_percent_of_strongest": null, "kinetic_energy_and_motion": "Bi 45%, Ag 44%"}, {"frequency_cm-1": 41, "symmetry": "A1", "area_percent_of_strongest": null, "kinetic_energy_and_motion": "Ag 53%, Bi 35%"}, {"frequency_cm-1": 41, "symmetry": "B2", "area_percent_of_strongest": null, "kinetic_energy_and_motion": "Bi 55%, Ag 31%"}, {"frequency_cm-1": 42, "symmetry": "A2", "area_percent_of_strongest": null, "kinetic_energy_and_motion": "Ag 79%"}, {"frequency_cm-1": 44, "symmetry": "B1", "area_percent_of_strongest": null, "kinetic_energy_and_motion": "Ag 54%, Bi 33%"}, {"frequency_cm-1": 45, "symmetry": "A2", "area_percent_of_strongest": null, "kinetic_energy_and_motion": "Bi 57%, S 20%, Ag 20%"}, {"frequency_cm-1": 45, "symmetry": "B1", "area_percent_of_strongest": null, "kinetic_energy_and_motion": "Ag 91%"}, {"frequency_cm-1": 56, "symmetry": "B2", "area_percent_of_strongest": "<1", "kinetic_energy_and_motion": "Ag 66%, Bi 24%"}, {"frequency_cm-1": 58, "symmetry": "B2", "area_percent_of_strongest": "<1", "kinetic_energy_and_motion": "Ag 46%, Bi 41%"}, {"frequency_cm-1": 60, "symmetry": "A2", "area_percent_of_strongest": 4, "kinetic_energy_and_motion": "Ag 87%"}, {"frequency_cm-1": 63, "symmetry": "B1", "area_percent_of_strongest": 3, "kinetic_energy_and_motion": "Ag 88%"}, {"frequency_cm-1": 64, "symmetry": "A1", "area_percent_of_strongest": 5, "kinetic_energy_and_motion": "Ag 44%, Bi 40%"}, {"frequency_cm-1": 77, "symmetry": "A1", "area_percent_of_strongest": 3, "kinetic_energy_and_motion": "Ag 79%, Bi 15%"}, {"frequency_cm-1": 89, "symmetry": "B2", "area_percent_of_strongest": "<1", "kinetic_energy_and_motion": "Ag 83%"}, {"frequency_cm-1": 130, "symmetry": "B2", "area_percent_of_strongest": 12, "kinetic_energy_and_motion": "S 55%, Ag 20%, Al 18%; shifts AlS₄ groups"}, {"frequency_cm-1": 133, "symmetry": "A2", "area_percent_of_strongest": 17, "kinetic_energy_and_motion": "S 68%, Bi 24%; shifts AlS₄ groups"}, {"frequency_cm-1": 136, "symmetry": "B1", "area_percent_of_strongest": 12, "kinetic_energy_and_motion": "S 71%, Bi 24%; stretches Bi–S"}, {"frequency_cm-1": 141, "symmetry": "A1", "area_percent_of_strongest": 24, "kinetic_energy_and_motion": "S 58%, Al 21%, Ag 20%; shifts AlS₄ groups"}, {"frequency_cm-1": 152, "symmetry": "A1", "area_percent_of_strongest": 16, "kinetic_energy_and_motion": "S 53%, Al 23%; shifts AlS₄ groups"}, {"frequency_cm-1": 169, "symmetry": "B2", "area_percent_of_strongest": 7, "kinetic_energy_and_motion": "S 55%, Al 29%; shifts AlS₄ groups"}, {"frequency_cm-1": 174, "symmetry": "A2", "area_percent_of_strongest": 1, "kinetic_energy_and_motion": "S 81%, Al 16%; turns AlS₄ groups"}, {"frequency_cm-1": 182, "symmetry": "B1", "area_percent_of_strongest": 8, "kinetic_energy_and_motion": "S 70%; stretches Ag–S"}, {"frequency_cm-1": 199, "symmetry": "A2", "area_percent_of_strongest": 28, "kinetic_energy_and_motion": "S 89%; bends AlS₄ groups"}, {"frequency_cm-1": 211, "symmetry": "B1", "area_percent_of_strongest": 1, "kinetic_energy_and_motion": "S 92%; turns AlS₄ groups"}, {"frequency_cm-1": 214, "symmetry": "A2", "area_percent_of_strongest": 2, "kinetic_energy_and_motion": "S 88%; turns AlS₄ groups"}, {"frequency_cm-1": 220, "symmetry": "B1", "area_percent_of_strongest": 9, "kinetic_energy_and_motion": "S 90%; stretches Ag–S"}, {"frequency_cm-1": 226, "symmetry": "A1", "area_percent_of_strongest": 100, "kinetic_energy_and_motion": "S 88%; bends AlS₄ groups"}, {"frequency_cm-1": 229, "symmetry": "A1", "area_percent_of_strongest": 11, "kinetic_energy_and_motion": "S 83%; bends AlS₄ groups"}, {"frequency_cm-1": 229, "symmetry": "B2", "area_percent_of_strongest": 4, "kinetic_energy_and_motion": "S 88%; bends AlS₄ groups"}, {"frequency_cm-1": 235, "symmetry": "B2", "area_percent_of_strongest": 2, "kinetic_energy_and_motion": "S 86%; stretches Ag–S"}, {"frequency_cm-1": 235, "symmetry": "B1", "area_percent_of_strongest": 5, "kinetic_energy_and_motion": "S 90%; bends AlS₄ groups"}, {"frequency_cm-1": 244, "symmetry": "A2", "area_percent_of_strongest": 5, "kinetic_energy_and_motion": "S 87%; bends AlS₄ groups"}, {"frequency_cm-1": 251, "symmetry": "A1", "area_percent_of_strongest": 97, "kinetic_energy_and_motion": "S 86%; stretches Bi–S"}, {"frequency_cm-1": 259, "symmetry": "B2", "area_percent_of_strongest": 4, "kinetic_energy_and_motion": "S 87%; bends AlS₄ groups"}, {"frequency_cm-1": 275, "symmetry": "B2", "area_percent_of_strongest": 8, "kinetic_energy_and_motion": "S 91%; bends AlS₄ groups"}, {"frequency_cm-1": 276, "symmetry": "A1", "area_percent_of_strongest": 23, "kinetic_energy_and_motion": "S 91%; bends AlS₄ groups"}, {"frequency_cm-1": 347, "symmetry": "B2", "area_percent_of_strongest": "<1", "kinetic_energy_and_motion": "S 94%; stretches Al–S"}, {"frequency_cm-1": 351, "symmetry": "A1", "area_percent_of_strongest": 14, "kinetic_energy_and_motion": "S 91%; stretches Al–S"}, {"frequency_cm-1": 400, "symmetry": "A1", "area_percent_of_strongest": "<1", "kinetic_energy_and_motion": "S 50%, Al 50%; stretches Al–S antisymmetrically"}, {"frequency_cm-1": 405, "symmetry": "B2", "area_percent_of_strongest": 1, "kinetic_energy_and_motion": "Al 55%, S 45%; stretches Al–S antisymmetrically"}, {"frequency_cm-1": 436, "symmetry": "A1", "area_percent_of_strongest": 2, "kinetic_energy_and_motion": "Al 58%, S 42%; stretches Al–S antisymmetrically"}, {"frequency_cm-1": 437, "symmetry": "B1", "area_percent_of_strongest": 3, "kinetic_energy_and_motion": "Al 62%, S 38%; stretches Al–S antisymmetrically"}, {"frequency_cm-1": 447, "symmetry": "A2", "area_percent_of_strongest": 9, "kinetic_energy_and_motion": "Al 62%, S 37%; stretches Al–S antisymmetrically"}, {"frequency_cm-1": 458, "symmetry": "B2", "area_percent_of_strongest": "<1", "kinetic_energy_and_motion": "Al 56%, S 44%; stretches Al–S antisymmetrically"}], "optical_modes_by_where_symmetry_allows_them": {"Raman": "10A2", "Raman and infrared": "13A1 + 9B1 + 13B2"}, "mean_electronic_permittivity": 6.92}, "structure": {"cell": {"a": 8.925, "b": 6.715, "c": 6.375}, "sites": [["Ag", "4b", 0.2522, 0.1902, 0], ["Bi", "2a", 0, 0.2893, 0.4774], ["Al", "2a", 0, 0.6643, 0.9981], ["S", "2a", 0, 0.3439, 0.8862], ["S", "2a", 0, 0.6601, 0.3584], ["S", "4b", 0.2065, 0.8218, 0.8936]], "relaxed_in": "r²SCAN", "starting_structure": "a calculated one from the Alexandria database"}, "ground_state": {"method": "r²SCAN", "program": "dft", "energy_above_hull_meV_per_atom": 56, "magnetic_order": "none"}, "notes_on_the_results": {"notes": ["Its lines under 50 cm⁻¹ aren't counted among the strongest, in the shares or in the efficiencies. They lie close to the laser's own line, and their areas go nearly as the inverse square of an unsure frequency. As calculated, and in percent of the strongest line above 50 cm⁻¹, those areas are under 1 at 32, 11 at 38, 29 at 41, under 1 at 41, 6 at 42, under 1 at 44, 12 at 45 and under 1 at 45 cm⁻¹.", "The line at 251 cm⁻¹ is 97% as strong as the strongest, so a small error could make them change places.", "In the vibration at 226 cm⁻¹, with the largest move of an atom taken as 0.1 Å, the first-order changes of length include −0.01 to +0.08 Å for Ag–S (2.54 to 2.60 Å long, and changing most at 2.54) and −0.07 to 0.00 Å for Bi–S (2.60 to 2.78 Å long, and changing most at 2.78).", "For the three strongest lines above 50 cm⁻¹, the sites with at least 15% of the kinetic energy are: S3 (69%) in the A1 line at 226 cm⁻¹; S1 (64%) in the A1 line at 251 cm⁻¹; S2 (43%) and S1 (41%) in the A2 line at 199 cm⁻¹. An element's sites are numbered in the structure's order.", "With a least direct gap of only 1.65 eV in r²SCAN, the Raman strengths are rough, and in our test a gap of 1.2 eV gave ZnO the wrong strongest line. They grow fast as a gap narrows, so any error in the gap shows in them, and a laser of 2.33 eV that is near the real gap, or above it, gives other strengths, by resonance.", "Polar modes are given at their transverse frequencies, with only the Raman area that is scattered within about 15 cm⁻¹ of those. Their longitudinal and oblique waves scatter at other frequencies, up to 482 cm⁻¹, and are left out of the lines, the total and the shares."]}, "run_times": {"this_property": ["r²SCAN DFPT Γ-point phonons, permittivity and Born charges with their ground state (16 atoms, 36 k-points, 245-point k-mesh for the density and further k-points of its own for the field's response): 6.2 min on 16 vCPUs (Intel Xeon).", "r²SCAN DFPT Raman tensors and χ⁽²⁾ with their ground state (16 atoms, 48 k-points, 245-point k-mesh for the density and further k-points of its own for the field's response): 18 min on 16 vCPUs (Intel Xeon).", "Together these used 6.6 vCPU-hours."]}}